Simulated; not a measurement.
{"material": "amorphous SiO₂/largely crystalline HfO₂ with an oxide layer of 50% Mo and 50% Tm", "family": "dipole layers between amorphous silica and largely crystalline hafnia", "design": {"dopant": "Mo", "codopant": "Tm", "share": 50}, "added_cations_1e14_per_cm2": {"Mo": 3.63, "Tm": 3.63}, "method": "Learned potentials made this structure. NEP89 quenched the two films, and PET-MAD relaxed them, and then, with every mass set to 25 u, melted the middle of the stack at 5000 K, held it at 3200 K for 4.5 ps, cooled it to 1400 K in 9 ps and then to 100 K, and relaxed it. r²SCAN in our DFT code at 500 eV (PAW, Γ point, dipole correction) then relaxed it for up to 12 steps, towards 0.12 eV/Å. Atoms tagged 0 stayed where the potentials put them, and those tagged 2 moved as one body. The undoped stacks' and crystalline oxides' values were calculated beforehand in our DFT code, with the same PAW files. A threshold shift is the vacuum step of a blank, which is the same stack with a layer of HfO₂, less this stack's. The learned potential is poor for open 4f shells, so it melted Lu in place of Tm, and only the DFT relaxation tells the two apart. There Tm is trivalent, with its 4f electrons held in the core, so their levels are left out of the gap.", "check_against_measurements": "This method missed its check: for six elements, differences between mean shifts were 0.32 V off, where 0.25 was allowed and predicting no change gives 0.44. That supports a large change's direction, and not its size. The other quantities are unchecked. No measured shift was compared for Mo. No measured shift was compared for Tm.", "limits": "There is no silicon channel, gate metal or fixed charge, and the layer was put at the interface by hand. The potentials have no explicit long-range electrostatics. PET-MAD's energies favour large dipoles more than r²SCAN's do, so it probably exaggerates differences between layers. The slab's free faces can set its gap. The melt's height is fixed by an assumed volume for each oxide, which the added thickness mostly repeats.", "note": "This is one small glass. Its step scatters from glass to glass by 0.6 to 1.2 V, depending on the layer, so only the mean of many is a prediction. A state's shares are as our DFT code divides it among the atoms, and another division would give other shares.", "caution": "Some of these results are doubtful; see the notes after them.", "zero_of_the_shifts": "The blank only adds HfO₂ to HfO₂, which should shift nothing, yet its vacuum step lies 0.26 ± 0.05 V from that of the stack with no layer, for an unknown cause. So the zero of these shifts is unsure by about that much, and those from the blank were mostly more negative than the measured ones. This layer's mean shift is negative from the blank and positive from the stack with no layer, so the calculation doesn't show which way it moves a threshold.", "threshold_shift_of_all_cells_V": {"mean": -0.023, "standard_error": 0.073, "cells": 126, "mean_from_the_stack_with_no_layer": 0.239}, "r2SCAN": {"vacuum_step_hafnia_less_silica_eV": -1.035, "slab_gap_eV": 1.639, "highest_filled_state_shares": {"O": 0.94, "Si": 0.0, "Hf": 0.06, "Mo": 0.0, "Tm": 0.0}, "lowest_empty_state_shares": {"O": 0.35, "Si": 0.01, "Hf": 0.01, "Mo": 0.62, "Tm": 0.01}, "threshold_shift_V": -0.458, "largest_force_left_eV_per_angstrom": 0.679, "dopants": {"Mo": {"effective_coordination_number": 4.33, "oxygen_bond_angstrom": 1.821, "share_of_its_oxygens_on_Si": 0.12, "share_of_its_oxygens_on_Hf": 0.47}, "Tm": {"effective_coordination_number": 5.0, "oxygen_bond_angstrom": 2.204, "share_of_its_oxygens_on_Si": 0.53, "share_of_its_oxygens_on_Hf": 0.21}}, "Si_O_Si_bridges": 43, "oxygens_on_one_Si": 10, "O_O_bonds": 0}, "HSE06_on_that_structure": {"vacuum_step_hafnia_less_silica_eV": -1.101, "slab_gap_eV": 2.631}, "structure_from_the_learned_potentials": {"cell_angstrom": [10.5, 10.5, 30.0], "elements": "O Si Si O O Si Si O O Si O O Si O O O O O Si O O O O O O O O O Si O O Si O O O Si Si O O O Si O O O Si O O Si O O Si Si Si O Si O O O O Si O O Si Si Si O Si Si O O O O Hf Hf O Hf Hf O O O Hf Hf O O O O O O O O O O Hf O O O Hf Hf Hf O O O O O O Hf O Hf O O O O O O O O O Hf Hf Hf O O O Hf O O O Hf O O Hf Hf Hf O O Hf O O Hf O O Hf O Hf O O O Mo O O O O O O Tm O O O O Tm O O Mo Mo O O Tm Tm O Mo", "tags": "10001011111010010011000010101010111011110000100001011100011010100010011012111211221212221212222112122111222112121122222121111112121121222211112211111111111111111111111111", "positions_angstrom": [[10.198, 0.034, 10.204], [2.773, 7.508, 6.264], [5.548, 6.995, 7.069], [3.584, 1.217, 8.01], [2.857, 0.739, 10.476], [3.217, 6.475, 8.775], [0.028, 4.951, 10.727], [2.988, 2.651, 12.211], [5.022, 10.102, 9.97], [6.419, 9.842, 10.793], [8.188, 2.468, 9.544], [2.497, 7.604, 7.864], [2.53, 1.143, 11.995], [8.548, 8.969, 6.107], [0.393, 4.509, 6.843], [9.776, 9.225, 12.609], [6.854, 7.806, 7.581], [10.115, 5.268, 9.206], [4.169, 0.931, 9.518], [6.828, 8.385, 11.248], [9.142, 8.653, 8.677], [6.147, 5.694, 6.307], [2.276, 0.732, 5.877], [8.913, 0.657, 7.644], [1.392, 4.096, 10.851], [10.33, 0.14, 5.499], [1.018, 0.75, 12.361], [8.212, 4.478, 7.55], [10.122, 0.115, 11.825], [4.796, 1.503, 5.727], [9.226, 4.183, 11.326], [2.027, 4.667, 6.797], [2.833, 6.73, 10.324], [9.011, 1.132, 12.413], [5.108, 2.177, 9.981], [0.05, 9.358, 9.097], [5.312, 3.784, 9.75], [3.379, 0.461, 13.258], [6.583, 0.13, 12.32], [1.962, 8.127, 12.453], [6.69, 4.342, 7.008], [7.545, 0.778, 5.383], [4.416, 7.71, 6.112], [2.776, 3.269, 6.387], [7.48, 1.402, 12.859], [5.593, 3.934, 8.15], [2.401, 5.958, 5.829], [9.656, 5.201, 7.659], [9.346, 6.672, 7.048], [7.135, 2.752, 12.079], [8.824, 0.057, 6.112], [2.843, 4.165, 11.628], [1.567, 7.418, 11.091], [0.942, 8.366, 9.958], [1.202, 10.078, 6.204], [2.55, 5.073, 8.285], [4.798, 6.534, 8.429], [0.355, 6.35, 11.48], [4.035, 4.416, 10.512], [6.364, 1.635, 6.14], [6.674, 4.439, 10.356], [6.475, 1.238, 7.722], [7.874, 3.458, 10.816], [3.366, 1.736, 6.494], [7.773, 1.135, 8.706], [0.888, 9.844, 7.795], [9.713, 5.918, 15.284], [8.456, 7.984, 7.372], [6.737, 3.186, 5.895], [4.06, 6.363, 15.62], [7.51, 0.037, 9.833], [1.851, 8.677, 5.611], [4.576, 2.936, 20.558], [4.535, 2.158, 24.191], [6.509, 1.922, 20.233], [8.204, 3.016, 20.579], [0.63, 8.324, 20.504], [2.784, 1.009, 24.615], [0.908, 5.235, 19.152], [4.523, 9.44, 18.639], [2.782, 10.075, 23.088], [6.287, 10.074, 23.086], [2.64, 4.544, 17.206], [4.534, 3.411, 22.609], [10.266, 9.037, 16.359], [6.287, 8.701, 24.556], [9.785, 8.7, 24.567], [8.046, 8.663, 22.604], [1.989, 9.625, 15.124], [2.782, 6.262, 24.616], [2.432, 7.44, 20.018], [4.535, 0.686, 22.8], [9.782, 4.82, 23.092], [8.034, 5.939, 22.796], [6.286, 1.009, 24.614], [2.626, 2.161, 21.009], [8.49, 8.049, 17.449], [4.534, 7.408, 24.188], [6.287, 5.375, 18.949], [1.026, 8.662, 22.604], [8.037, 3.413, 22.607], [10.216, 10.052, 20.952], [8.146, 4.277, 19.018], [6.229, 4.425, 20.868], [1.034, 0.69, 22.799], [2.781, 4.822, 23.094], [4.533, 5.936, 22.801], [1.057, 3.666, 20.476], [4.408, 4.094, 18.895], [6.286, 3.45, 24.562], [6.27, 4.986, 17.004], [8.037, 0.689, 22.796], [6.534, 1.754, 16.958], [9.109, 7.09, 14.276], [1.033, 3.411, 22.612], [2.78, 8.702, 24.556], [6.284, 6.261, 24.615], [8.037, 2.156, 24.19], [6.284, 4.822, 23.091], [9.496, 5.954, 19.433], [4.536, 8.661, 22.604], [7.258, 1.723, 14.452], [9.19, 1.357, 16.318], [5.911, 0.279, 18.998], [2.42, 0.635, 16.873], [10.065, 2.107, 20.461], [9.715, 4.512, 20.994], [8.036, 7.408, 24.187], [9.339, 6.333, 16.833], [9.78, 3.448, 24.566], [1.244, 0.801, 20.34], [3.097, 2.615, 17.641], [1.031, 7.409, 24.188], [2.866, 4.702, 20.831], [9.781, 6.257, 24.616], [9.785, 10.07, 23.09], [9.784, 1.005, 24.617], [1.032, 5.937, 22.8], [4.239, 8.556, 20.343], [5.952, 7.552, 13.987], [5.912, 9.818, 20.752], [2.953, 5.712, 19.006], [2.784, 3.451, 24.567], [1.034, 2.155, 24.194], [9.207, 4.416, 15.123], [2.654, 9.868, 20.958], [7.664, 6.904, 18.955], [1.396, 9.392, 17.051], [1.517, 2.432, 18.81], [7.536, 9.979, 17.783], [1.15, 10.008, 18.744], [2.204, 7.912, 17.275], [0.835, 6.165, 15.006], [4.315, 1.591, 18.933], [7.737, 8.426, 13.152], [4.782, 6.7, 19.426], [4.809, 10.466, 15.567], [6.764, 7.507, 16.479], [9.888, 6.969, 21.062], [7.394, 3.643, 15.742], [7.801, 9.699, 15.01], [10.075, 7.886, 18.758], [3.318, 0.581, 15.097], [7.7, 0.575, 16.162], [6.348, 4.97, 14.465], [2.878, 5.056, 12.949], [0.62, 8.201, 13.987], [2.583, 4.975, 15.011], [3.314, 2.429, 15.477], [5.81, 6.442, 15.338]]}, "structure_after_r2SCAN": {"cell_angstrom": [10.5, 10.5, 30.0], "elements": "O Si Si O O Si Si O O Si O O Si O O O O O Si O O O O O O O O O Si O O Si O O O Si Si O O O Si O O O Si O O Si O O Si Si Si O Si O O O O Si O O Si Si Si O Si Si O O O O Hf Hf O Hf Hf O O O Hf Hf O O O O O O O O O O Hf O O O Hf Hf Hf O O O O O O Hf O Hf O O O O O O O O O Hf Hf Hf O O O Hf O O O Hf O O Hf Hf Hf O O Hf O O Hf O O Hf O Hf O O O Mo O O O O O O Tm O O O O Tm O O Mo Mo O O Tm Tm O Mo", "tags": "10001011111010010011000010101010111011110000100001011100011010100010011012111211221212221212222112122111222112121122222121111112121121222211112211111111111111111111111111", "positions_angstrom": [[10.231, -0.028, 10.248], [2.773, 7.508, 6.264], [5.548, 6.995, 7.069], [3.584, 1.217, 8.01], [2.84, 0.747, 10.43], [3.217, 6.475, 8.775], [-0.025, 4.904, 10.716], [2.77, 2.568, 12.294], [4.992, 10.011, 9.881], [6.407, 9.718, 10.669], [8.201, 2.464, 9.538], [2.497, 7.604, 7.864], [2.495, 1.004, 11.972], [8.548, 8.969, 6.107], [0.393, 4.509, 6.843], [9.698, 8.95, 12.515], [6.854, 7.806, 7.581], [10.115, 5.268, 9.206], [4.173, 0.872, 9.49], [6.822, 8.234, 10.992], [9.142, 8.653, 8.677], [6.147, 5.694, 6.307], [2.276, 0.732, 5.877], [8.913, 0.657, 7.644], [1.268, 3.942, 10.738], [10.33, 0.14, 5.499], [1.036, 0.503, 12.428], [8.212, 4.478, 7.55], [10.125, -0.114, 11.877], [4.796, 1.503, 5.727], [9.152, 4.197, 11.343], [2.027, 4.667, 6.797], [2.877, 6.682, 10.319], [9.036, 0.913, 12.478], [5.166, 2.069, 9.967], [0.05, 9.358, 9.097], [5.294, 3.68, 9.728], [3.501, 0.238, 13.051], [6.578, -0.097, 12.239], [1.954, 8.161, 12.322], [6.69, 4.342, 7.008], [7.545, 0.778, 5.383], [4.416, 7.71, 6.112], [2.776, 3.269, 6.387], [7.48, 1.162, 12.796], [5.593, 3.934, 8.15], [2.401, 5.958, 5.829], [9.656, 5.201, 7.659], [9.346, 6.672, 7.048], [7.169, 2.538, 12.055], [8.824, 0.057, 6.112], [2.724, 4.02, 11.48], [1.596, 7.386, 11.005], [0.917, 8.254, 9.853], [1.202, 10.078, 6.204], [2.55, 5.073, 8.285], [4.798, 6.534, 8.429], [0.399, 6.291, 11.491], [3.92, 4.199, 10.389], [6.364, 1.635, 6.14], [6.595, 4.339, 10.441], [6.475, 1.238, 7.722], [7.837, 3.385, 10.848], [3.366, 1.736, 6.494], [7.773, 1.135, 8.706], [0.888, 9.844, 7.795], [9.413, 5.396, 14.912], [8.456, 7.984, 7.372], [6.737, 3.186, 5.895], [3.691, 5.963, 15.045], [7.5, 0.026, 9.811], [1.851, 8.677, 5.611], [4.096, 2.551, 20.039], [4.039, 1.788, 23.62], [6.018, 1.523, 19.8], [7.731, 2.628, 20.003], [0.111, 7.905, 19.951], [2.288, 0.64, 24.044], [0.44, 4.849, 18.585], [4.032, 9.081, 18.134], [2.286, 9.706, 22.517], [5.792, 9.704, 22.515], [2.197, 4.137, 16.716], [4.039, 3.041, 22.038], [10.447, 8.469, 15.741], [5.791, 8.332, 23.985], [9.289, 8.33, 23.996], [7.55, 8.293, 22.034], [2.413, 8.878, 14.888], [2.287, 5.892, 24.046], [1.947, 7.03, 19.656], [4.039, 0.317, 22.229], [9.286, 4.451, 22.521], [7.538, 5.569, 22.226], [5.79, 0.639, 24.043], [2.127, 1.78, 20.44], [8.03, 7.645, 16.865], [4.038, 7.039, 23.617], [5.768, 5.053, 18.485], [0.531, 8.293, 22.034], [7.541, 3.043, 22.036], [9.742, 9.666, 20.349], [7.644, 3.842, 18.339], [5.782, 4.057, 20.322], [0.538, 0.32, 22.228], [2.285, 4.452, 22.524], [4.037, 5.566, 22.23], [0.573, 3.28, 19.915], [3.911, 3.722, 18.401], [5.79, 3.081, 23.991], [5.674, 4.664, 16.567], [7.541, 0.32, 22.225], [6.469, 1.408, 16.871], [8.88, 6.626, 13.932], [0.538, 3.042, 22.041], [2.284, 8.332, 23.985], [5.789, 5.891, 24.044], [7.541, 1.787, 23.619], [5.789, 4.453, 22.52], [9.023, 5.546, 18.792], [4.04, 8.291, 22.034], [7.194, 1.348, 14.398], [9.13, 0.748, 16.355], [5.479, -0.118, 18.539], [2.162, 0.195, 16.424], [9.561, 1.714, 19.899], [9.197, 4.121, 20.388], [7.54, 7.039, 23.616], [8.957, 5.83, 16.436], [9.284, 3.079, 23.995], [0.768, 0.402, 19.736], [2.67, 2.234, 17.201], [0.535, 7.04, 23.618], [2.353, 4.321, 20.298], [9.286, 5.887, 24.046], [9.289, 9.701, 22.519], [9.288, 0.636, 24.046], [0.536, 5.568, 22.23], [3.729, 8.185, 19.849], [5.739, 6.944, 13.328], [5.443, 9.412, 20.253], [2.455, 5.408, 18.454], [2.288, 3.082, 23.996], [0.538, 1.786, 23.623], [8.85, 3.918, 14.739], [2.198, 9.527, 20.412], [7.169, 6.523, 18.344], [1.452, 8.762, 16.63], [1.013, 2.003, 18.253], [7.147, 9.499, 17.492], [0.877, 9.467, 18.202], [2.039, 7.169, 17.08], [0.534, 5.552, 14.632], [3.891, 1.202, 18.437], [7.564, 8.088, 12.963], [4.288, 6.356, 18.943], [4.906, 10.177, 15.452], [6.421, 7.019, 15.817], [9.364, 6.554, 20.455], [7.106, 3.316, 15.758], [7.772, 9.189, 14.968], [9.575, 7.529, 18.174], [3.358, 0.081, 14.878], [7.573, 0.189, 16.011], [5.995, 4.342, 14.138], [2.763, 5.076, 12.649], [0.497, 7.61, 13.696], [2.321, 4.392, 14.592], [3.188, 1.965, 15.165], [5.434, 5.923, 14.738]]}, "notes_on_the_results": {"known_limit": "Where our DFT code holds a lanthanide's 4f shell in the core, it uses pslibrary's PAW files with an added f projector. That projector was set by agreement with VASP, so a repeat in VASP isn't wholly independent. "}, "run_times": ["melt and quench of 2 cells with the learned potential PET-MAD, 64 runs (170 atoms): 2,460 to 6,256 s each on 4 vCPUs (AMD EPYC, Intel Xeon).", "r²SCAN relaxation in our DFT code, 127 runs (170 atoms): 142 to 1,276 s each on 16 vCPUs (AMD EPYC, Intel Xeon).", "HSE06 single point in our DFT code, 4 runs (170 atoms): 620 to 1,234 s each on 16 vCPUs (AMD EPYC, Intel Xeon)."]}